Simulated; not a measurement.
{"formula": "NbV3C2As2", "space_group": "P3m1", "property": "relaxed structure and formation energy", "method": {"name": "r²SCAN", "program": "dft", "known_error": "On compounds other than oxides and halides in our tests, it missed measured formation enthalpies by 0.06 eV per atom and volumes by 1.6% on average. Its competing phases and elements may have used any of our builds. Put on one zero, their energies agreed within 0.13 meV per atom in nine of ten, but about one magnetic run in fifty ended in another state."}, "notes": ["A learned potential took the relaxation's first steps, and DFT finished it. No distortion of lower symmetry was looked for, except any that an order of spins or orbitals brings, so the crystal may be unstable against one.", "The hull is built from a list of measured and predicted phases of these elements, in the same method. Most of those were relaxed by a learned potential and then loosely by DFT, which in a few left the potential's cell as it was.", "In our tests the cohesive energies of 22 transition metals missed by 0.4 eV per atom on average, and a compound carries its elements' errors in proportion.", "The states at the Fermi level are averaged over about 0.1 eV.", "A label such as V1 counts that element's sites, in the structure's order.", "The formation energy is relative to bcc Nb, bcc V, graphite and black As (not its usual form).", "Our list of phases has no other structure of this formula, so none was compared."], "values": {"formation_energy_eV_per_atom": -0.632, "energy_above_hull_meV_per_atom": 41, "cohesive_energy_eV_per_atom": 5.81, "band_gap_eV": 0.0, "states_at_fermi_level_per_eV_per_atom": 0.51, "unenhanced_sommerfeld_coefficient_mJ_per_K2_per_mol_of_atoms": 1.19, "density_g_per_cm3": 7.0, "volume_Å3_per_atom": 12.43, "magnetic_order": "none", "dimensions_of_bonding": 3, "is_polar": true, "nearest_neighbours_Å": {"V–C": 2.08, "Nb–C": 2.2, "V–As": 2.53}, "neighbours": {"Nb": "3 C at 2.20 Å, 3 As at 2.66 Å, 3 V at 2.86 Å and 6 Nb at 3.17 Å [NbC₃As₃ octahedron, angles 73 to 96°]", "V1 and V2": "3 C at 2.09 Å, 3 As at 2.53 to 2.54 Å and 9 V (3 at 2.72 and 6 at 3.17 Å) [VC₃As₃ octahedron, angles 77 to 99°]", "V3": "3 C at 2.08 Å, 3 As at 2.54 Å, 3 Nb at 2.86 Å and 6 V at 3.17 Å [VC₃As₃ octahedron, angles 77 to 99°]", "C1": "6 V at 2.09 Å", "C2": "3 V at 2.08 Å and 3 Nb at 2.20 Å", "As1": "6 V at 2.54 Å", "As2": "3 V at 2.53 Å and 3 Nb at 2.66 Å"}, "lowest_mixture_of_other_formulas": [{"formula": "V6C5", "space_group": "P3_112", "share_of_atoms": 0.491, "formation_energy_eV_per_atom": -0.662, "structure_is_from": "the Materials Project"}, {"formula": "VAs", "space_group": "Cmcm", "share_of_atoms": 0.214, "formation_energy_eV_per_atom": -0.658, "structure_is_from": "the Materials Project"}, {"formula": "Nb3CAs2", "space_group": "P6_3/mmc", "share_of_atoms": 0.161, "formation_energy_eV_per_atom": -0.782, "structure_is_from": "our own calculations"}, {"formula": "NbAs2", "space_group": "C2/m", "share_of_atoms": 0.134, "formation_energy_eV_per_atom": -0.608, "structure_is_from": "the Materials Project"}], "energy_above_that_mixture_meV_per_atom": 41}, "structure": {"cell": {"a": 3.174, "c": 11.4}, "sites": [["Nb", "1a", 0, 0, 0], ["V", "1a", 0, 0, 0.322], ["V", "1b", "1/3", "2/3", 0.4985], ["V", "1b", "1/3", "2/3", 0.8073], ["C", "1c", "2/3", "1/3", 0.4105], ["C", "1c", "2/3", "1/3", 0.8936], ["As", "1a", 0, 0, 0.6529], ["As", "1b", "1/3", "2/3", 0.1692]], "relaxed_in": "r²SCAN", "before_relaxation": {"source": "a calculated one from the Open Quantum Materials Database", "space_group": "P3m1", "cell": {"a": 3.169, "c": 11.546}, "sites": [["Nb", "1a", 0, 0, 0], ["V", "1a", 0, 0, 0.3231], ["V", "1b", "1/3", "2/3", 0.498], ["V", "1b", "1/3", "2/3", 0.8077], ["C", "1c", "2/3", "1/3", 0.4108], ["C", "1c", "2/3", "1/3", 0.8931], ["As", "1a", 0, 0, 0.6527], ["As", "1b", "1/3", "2/3", 0.1704]]}}, "notes_on_the_results": {"notes": ["Through its 3 C and 3 As, Nb shares a face with 1 V, edges with 6 Nb and 3 V, and corners with 9 V. Through its 3 C and 3 As, V1 shares a face with 1 Nb, edges with 9 V, and corners with 6 Nb and 3 V (V–C–V 180°). Through its 3 C and 3 As, V2 shares a face with 1 V, edges with 9 V, and corners with 9 V (V–C/As–V 138 to 180°). Through its 3 C and 3 As, V3 shares a face with 1 V, edges with 3 Nb and 6 V, and corners with 3 Nb and 6 V (V–As–V 138°).", "No lower state came from starting with parallel or opposed spins."]}, "run_times": {"relaxation_and_ground_state": ["The learned potential PET-OMat, first guess at the structure, which DFT may not use (8 atoms): 8 s on 4 vCPUs (AMD EPYC).", "r²SCAN single point, 11 runs (8 atoms): from 9 s (363 k-points, light settings) to 23 s (1,215 k-points) on 4 vCPUs (AMD EPYC), summing to 2.8 min.", "r²SCAN single point, 2 runs (16 atoms, spin-polarised, light settings): 12 s (225 k-points) and 24 s (216 k-points) on 16 vCPUs (AMD EPYC).", "r²SCAN relaxation (8 atoms, 576 k-points, 6 steps): 11 s on 16 vCPUs (AMD EPYC).", "r²SCAN single point with band energies (8 atoms, 576 k-points, bands at 230 k-points): 9 s on 16 vCPUs (AMD EPYC).", "Together these used 27 vCPU-minutes."]}}